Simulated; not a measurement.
{"formula": "Ca2Rh5AgB2", "space_group": "P4/mbm", "property": "Bader charges", "method": {"name": "r²SCAN, with Bader's analysis of the density", "program": "our DFT code", "known_error": "In our tests on over 100 crystals, our DFT code's and VASP's mean charges of an element differed by 0.01 e in the median, and by about 0.3 e at most, in perchlorates, where our DFT code's match a calculation with all the electrons."}, "notes": ["Sites are numbered by element in the order of the structure's list, and are given only where an element's atoms differ by 0.05 e or more.", "A Bader charge is not an oxidation state: in a salt it's usually smaller, and in an alloy it also counts how the atoms share the space.", "Our own script averages the atoms' charges, and gives any maximum of the density on a bond between two like atoms of a non-metal or metalloid to those atoms.", "Electrons between the atoms, as in an electride, count as an atom's unless the density has a maximum there."], "structure": {"cell": {"a": 9.795, "c": 3.009}, "sites": [["Ca", "4g", 0.1777, 0.6777, 0], ["Rh", "2c", 0, 0.5, 0.5], ["Rh", "8j", 0.0697, 0.2295, 0.5], ["Ag", "2a", 0, 0, 0], ["B", "4g", 0.3775, 0.8775, 0]], "relaxed_in": "r²SCAN", "starting_structure": "a calculated one from the Alexandria database"}, "values": {"mean_charges_e": {"Ca": 1.31, "Rh": -0.48, "Ag": -0.19, "B": -0.01}, "charges_of_unlike_sites_e": {"Rh1": -0.38, "Rh2": -0.51}, "mean_basin_volumes_Å3": {"Ca": 11.5, "Rh": 17.8, "Ag": 17.3, "B": 7.4}}, "ground_state": {"method": "r²SCAN", "program": "our DFT code", "energy_above_hull_meV_per_atom": 75, "magnetic_order": "none"}, "run_times": {"this_property": ["Our DFT code, r²SCAN single point with Bader charges (20 atoms, 324 k-points): 37 s on 16 vCPUs (Intel Xeon)."]}}